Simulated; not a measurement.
{"formula": "GeSi3", "space_group": "P-4m2", "property": "a dopant's or impurity's charge states, levels and formation energy", "of": {"defect": "H on Ge's site"}, "series": ["Guests on Ge's site in GeSi3 (P-4m2)", "H on Ge's site in different crystals"], "results": {"r²SCAN": {"method": {"name": "r²SCAN supercell at one k-point, searched from several starting structures in PBEsol, corrected for its size, and set against HSE06's band edges, with the energies of the states that are stable or nearly so from a larger supercell of 96 atoms at four k-points", "program": "VASP 6.6.1 for the supercells and the alignment of the band edges, and our DFT code for the host's permittivities, gap in HSE06 and competing phases, with our own scripts for the search, the relaxations and the size correction", "known_error": "As it's run here, 16 levels of single donors were 0.12 eV from measured ones on average, or 39% of their mean depth. It gave no value for 4 more, which may be the harder ones. For impurities of all sorts it missed our pass mark in Ge, since it lacked over a fifth of the levels and it often mistook the change from one guest to another: 29 levels were 24% of the gap off on average, and mostly too high. The tests of the method as it's run here weren't blind: the calculation, and our rules for which values count, were refined after results on those cases had been seen, though nothing was fitted to them. With earlier builds and no larger supercell, a blind test missed our pass mark on 20 donors, whose depths were 0.15 eV from measured ones on average (75% of the mean depth). Formation energies were checked only for 8 interstitial 3d metals in Si, and were 0.43 eV (16%) from measured ones on average, and mostly too low.", "formation_energies": "They are VASP's, all raised by 0.02 eV, which is our DFT code's difference from it on single points at a charge of 0, each with its own elements. That is because VASP's PAW files here are lighter."}, "values": {"host_band_gap_in_HSE06_eV": 0.92, "stable_charges": [0, -1], "further_charges_may_be_stable": true, "transition_levels": [{"charges": "0/-1", "above_valence_band_eV": 0.74, "below_conduction_band_eV": 0.19}], "formation_energy_with_fermi_level_at_valence_band_top_eV": {"+1": 4.08, "0": 3.92, "-1": 4.66, "-2": 6.06}, "formation_energy_with_fermi_level_in_mid_gap_eV": 3.92, "growth_for_these_energies": {"favours_the_defect": "most", "chemical_potentials_from_elements_at_0_K_eV": {"H": -0.71, "Ge": 0.0}, "in_equilibrium_with": ["the phases into which the crystal would decompose, in its place", "elemental Ge", "H₂ gas at 1000 K and 1 bar"]}, "unpaired_electrons": {"0": 1, "-1": 0}}, "bader_charges": {"method": "Bader's partition of r²SCAN's density in our DFT code, on VASP's structures and spins, in units of e. They are usually much smaller than formal charges.", "doubt": "For this defect, or for many in silicon, our DFT code warned of the partition, or left some electrons in basins without a nucleus. So all these charges may be far off.", "by_the_cell's_charge": {"0": {"guest": -0.69, "atom_that_it_replaces": -0.38, "nearest_neighbours": [{"element": "Si", "count": 1, "mean_charge": 0.74, "in_the_perfect_crystal": 0.16}]}, "−1": {"guest": -0.69, "atom_that_it_replaces": -0.38, "nearest_neighbours": [{"element": "Si", "count": 1, "mean_charge": 0.75, "in_the_perfect_crystal": 0.16}]}}}, "second_code": {"method": "Our DFT code repeated the stable states in r²SCAN as single points on VASP's structures and spins, with its own PAW files and its own energies of the elements. It then searched each for a lower electronic state, with the spin free and the atoms held. The structures, the band edges, any change in a larger supercell and any hydrogen-like estimate are taken from the first calculation, so those aren't checked.", "levels_above_valence_band": {"(0/−1)": {"VASP_eV": 0.74, "dft_eV": 0.73, "difference_as_percent_of_the_gap": -0.3}}, "formation_energy_from_the_elements_in_mid_gap": {"VASP_eV": 3.2, "dft_eV": 3.21, "difference_as_percent": 0.5}, "search_by_charge": {"0": "It found no state more than 0.05 eV lower.", "−1": "It found no state more than 0.05 eV lower."}}, "g0w0": {"method": "Our DFT code ran G₀W₀ from r²SCAN, without spin–orbit coupling, on the host's own cell, with a k-mesh of 4×4×3, and on the defect's closed shells, with the supercell's 48 sites and one k-point. A closed shell's quasiparticle gives the level with the atoms held, and our own code corrects that for the cell's size, taking its charge as a point. VASP's energy of the relaxation that follows is added where an electron leaves, and subtracted where one arrives. A level that takes several electrons at once is the mean of its steps. These levels weren't converged in the cell's size or checked against measurements, and a d or f level can depend strongly on the functional from which G₀W₀ starts.", "host's_gap_eV": 1.05, "levels": {"(0/−1)": {"r²SCAN's_level_as_percent_of_HSE06's_gap": 80, "G₀W₀'s_level_above_its_valence_band_eV": 0.8, "as_percent_of_its_gap": 77, "steps": [{"from_charge": -1, "to_charge": 0, "G₀W₀'s_level_with_the_atoms_held_eV": 0.57, "r²SCAN's_relaxation_energy_eV": 0.27, "change_in_a_larger_supercell_eV": -0.04}]}}}}, "HSE06": {"method": {"name": "HSE06 supercell at one k-point, with the atoms relaxed from where r²SCAN left them after a search in PBEsol, and corrected for its size, with r²SCAN's changes of energy in a larger supercell of 96 atoms at four k-points", "program": "Our DFT code, after the semilocal runs in VASP 6.6.1, with our own scripts for the search, the relaxations and the size correction", "known_error": "As it's run here, 19 levels of single donors were 0.10 eV from measured ones on average, or 32% of their mean depth. It gave no value for 1 more, which may be the harder ones. For impurities of all sorts it missed our pass mark in Ge, since it lacked over a fifth of the levels and it often mistook the change from one guest to another: 30 levels were 24% of the gap off on average, and mostly too high. The tests of the method as it's run here weren't blind: the calculation, and our rules for which values count, were refined after results on those cases had been seen, though nothing was fitted to them. With an earlier build of VASP, no larger supercell and the atoms held, a blind test missed our pass mark on 20 donors, whose depths were 0.13 eV from measured ones on average (59% of the mean depth)."}, "values": {"host_band_gap_eV": 0.91, "stable_charges": [0, -1], "further_charges_may_be_stable": true, "transition_levels": [{"charges": "0/-1", "above_valence_band_eV": 0.63, "below_conduction_band_eV": 0.28}], "capture_of_a_carrier": {"check_of_the_relaxation_energy": {"method": "r²SCAN in VASP, on its own structures, corrected for each cell's size", "in_the_first_supercell_at_one_k_point_eV": 0.27, "in_96_atoms_with_four_k_points_eV": 0.32}, "charge_before": -1, "captures": "hole", "zero_phonon_line_eV": 0.63, "relaxation_energy_eV": 0.26, "mean_phonon_energy_meV": 27, "huang_rhys_factor": 9.9, "classical_barrier_to_nonradiative_capture_eV": 0.13, "emission_peak_if_radiative_eV": 0.37, "emission_width_at_300_K_eV": 0.29}}}, "DD-RSH-CAM": {"method": {"name": "DD-RSH-CAM supercell at one k-point, with the atoms relaxed from where r²SCAN left them after a search in PBEsol, and corrected for its size, with r²SCAN's changes of energy in a larger supercell of 96 atoms at four k-points", "program": "Our DFT code, after the semilocal runs in VASP 6.6.1, with our own scripts for the search, the relaxations and the size correction", "known_error": "As it's run here, 20 levels of single donors were 0.15 eV from measured ones on average, or 50% of their mean depth, and mostly too deep. For impurities of all sorts it missed our pass mark in Ge, since it lacked over a fifth of the levels and it often mistook the change from one guest to another: 30 levels were 23% of the gap off on average, and mostly too high. The tests of the method as it's run here weren't blind: the calculation, and our rules for which values count, were refined after results on those cases had been seen, though nothing was fitted to them. With an earlier build of VASP, no larger supercell and the atoms held, a blind test missed our pass mark on 17 donors, whose depths were 0.19 eV from measured ones on average (79% of the mean depth)."}, "values": {"host_band_gap_eV": 0.86, "stable_charges": [0, -1], "further_charges_may_be_stable": true, "transition_levels": [{"charges": "0/-1", "above_valence_band_eV": 0.56, "below_conduction_band_eV": 0.31}], "capture_of_a_carrier": {"check_of_the_relaxation_energy": {"method": "r²SCAN in VASP, on its own structures, corrected for each cell's size", "in_the_first_supercell_at_one_k_point_eV": 0.27, "in_96_atoms_with_four_k_points_eV": 0.32}, "charge_before": -1, "captures": "hole", "zero_phonon_line_eV": 0.56, "relaxation_energy_eV": 0.24, "mean_phonon_energy_meV": 26, "huang_rhys_factor": 8.9, "classical_barrier_to_nonradiative_capture_eV": 0.11, "emission_peak_if_radiative_eV": 0.32, "emission_width_at_300_K_eV": 0.27}}}}, "formation_energy_from_the_elements_in_mid_gap": {"about": "The guest comes from its element at 0 K, and any atom that it replaces returns to its own, so no compound limits their chemical potentials. The Fermi level is in the middle of HSE06's gap, and each method has its own lowest charge there. The elements have r²SCAN's structures and magnetic orders in each method, but for weak moments and moves worth under 0.05 eV, and any change that r²SCAN found in a larger supercell is added in each. Unless it's noted otherwise, the r²SCAN and rev-vdW-DF2 values are VASP's, shifted by our DFT code's difference from it on single points in r²SCAN. The HSE06 value comes from the same code and supercells as its levels, with no dispersion forces. The rev-vdW-DF2 value comes from single points in VASP on r²SCAN's structures and spins, at each charge within 0.5 eV of the lowest in r²SCAN. HSE06's and rev-vdW-DF2's formation energies haven't been checked against measurements. The charge in mid-gap is 0 in r²SCAN, 0 in HSE06, −1 in rev-vdW-DF2.", "r²SCAN": {"program": "VASP, shifted towards our DFT code", "charge": 0, "energy_eV": 3.21}, "HSE06": {"program": "our DFT code", "charge": 0, "energy_eV": 3.38, "by_charge_with_fermi_level_at_valence_band_top_eV": {"0": 3.38, "−1": 4.01}}, "rev-vdW-DF2": {"program": "VASP, shifted towards our DFT code", "charge": -1, "energy_eV": 2.84}, "agreement": {"on_the_sign": "they agree", "spread_eV": 0.54, "spread_as_percent_of_the_mean_size": 17}}, "explaining_quantities": {"about": "These are for the first supercell, and the charges that came out stable, except those whose energy is only an estimate. Each functional relaxes from the last one's structure, and stops once it's predicted to gain under 8 meV more (16 in r²SCAN, after its first step), so distances may be a few hundredths of an Å off its own minimum, or still the last one's. One k-point can split bonds that should be equal, by as much as 6% for a soft centre in a narrow gap, and so a splitting of that size doesn't show a real distortion. A guest's move off its site may be false too. Orbitals are Kohn–Sham ones at the supercell's one k-point, which misses the band edges, and count from that functional's own valence-band top with no correction for the cell's charge, so they aren't transition levels. The nearest atoms needn't all be bonded.", "host_band_edges_on_r²SCAN's_structure_with_the_mean_potentials_aligned": {"r²SCAN": {"valence_band_top_eV": 0.0, "conduction_band_bottom_eV": 0.57}, "HSE06": {"valence_band_top_eV": -0.23, "conduction_band_bottom_eV": 0.69}}, "host_static_permittivity_in_r²SCAN_principal_values": [12.4, 12.4, 12.4], "r²SCAN": {"moments_and_shares": "within VASP's atomic spheres", "nearest_atoms_of_the_replaced_atom_Å": {"Si": [2.39, 2.39, 2.4, 2.4]}, "by_charge": {"0": {"nearest_atoms_Å": {"Si": [1.49, 2.78, 2.82, 2.85]}, "guest_off_its_site_Å": 1.06, "largest_move_of_a_host_atom_Å": 0.33, "the_cell's_moment_μB": 1, "moment_on_the_guest_μB": 0.0, "highest_filled_orbital": {"eV": -0.21, "percent_on_the_guest": 0}, "lowest_empty_orbital": {"eV": 0.75, "percent_on_the_guest": 0}}, "-1": {"nearest_atoms_Å": {"Si": [1.47, 2.52, 2.75, 2.77]}, "guest_off_its_site_Å": 1.1, "largest_move_of_a_host_atom_Å": 0.51, "the_cell's_moment_μB": 0, "highest_filled_orbital": {"eV": 0.15, "percent_on_the_guest": 0}, "lowest_empty_orbital": {"eV": 0.9, "percent_on_the_guest": 0}}}}, "HSE06": {"moments_and_shares": "Hirshfeld's and Voronoi's, in our DFT code", "nearest_atoms_of_the_replaced_atom_Å": {"Si": [2.39, 2.39, 2.4, 2.4]}, "by_charge": {"+1": {"is_settled": false, "nearest_atoms_Å": {"Si": [1.48, 2.74, 2.86, 2.95]}, "guest_off_its_site_Å": 1.04, "largest_move_of_a_host_atom_Å": 0.3, "the_cell's_moment_μB": 0, "highest_filled_orbital": {"eV": -0.48, "percent_on_the_guest": 1}, "lowest_empty_orbital": {"eV": 0.62, "percent_on_the_guest": 4}}, "0": {"no_atom_moved_in_this_functional": true, "nearest_atoms_Å": {"Si": [1.49, 2.78, 2.82, 2.85]}, "guest_off_its_site_Å": 1.06, "largest_move_of_a_host_atom_Å": 0.33, "the_cell's_moment_μB": 1, "moment_on_the_guest_μB": 0.02, "highest_filled_orbital": {"eV": -0.18, "percent_on_the_guest": 4}, "lowest_empty_orbital": {"eV": 1.07, "percent_on_the_guest": 5}}, "-1": {"nearest_atoms_Å": {"Si": [1.49, 2.54, 2.72, 2.73]}, "guest_off_its_site_Å": 1.07, "largest_move_of_a_host_atom_Å": 0.5, "the_cell's_moment_μB": 0, "highest_filled_orbital": {"eV": 0.11, "percent_on_the_guest": 5}, "lowest_empty_orbital": {"eV": 1.26, "percent_on_the_guest": 3}}}}, "DD-RSH-CAM": {"moments_and_shares": "Hirshfeld's and Voronoi's, in our DFT code", "nearest_atoms_of_the_replaced_atom_Å": {"Si": [2.39, 2.39, 2.4, 2.4]}, "by_charge": {"+1": {"is_settled": false, "nearest_atoms_Å": {"Si": [1.47, 2.7, 2.82, 2.92]}, "guest_off_its_site_Å": 1.02, "largest_move_of_a_host_atom_Å": 0.31, "the_cell's_moment_μB": 0, "highest_filled_orbital": {"eV": -0.47, "percent_on_the_guest": 1}, "lowest_empty_orbital": {"eV": 0.58, "percent_on_the_guest": 4}}, "0": {"nearest_atoms_Å": {"Si": [1.48, 2.73, 2.79, 2.8]}, "guest_off_its_site_Å": 1.03, "largest_move_of_a_host_atom_Å": 0.36, "the_cell's_moment_μB": 1, "moment_on_the_guest_μB": 0.02, "highest_filled_orbital": {"eV": -0.18, "percent_on_the_guest": 4}, "lowest_empty_orbital": {"eV": 0.95, "percent_on_the_guest": 5}}, "-1": {"nearest_atoms_Å": {"Si": [1.49, 2.5, 2.7, 2.71]}, "guest_off_its_site_Å": 1.05, "largest_move_of_a_host_atom_Å": 0.51, "the_cell's_moment_μB": 0, "highest_filled_orbital": {"eV": 0.08, "percent_on_the_guest": 5}, "lowest_empty_orbital": {"eV": 1.21, "percent_on_the_guest": 3}}}}}, "structure": {"host": {"relaxed_in": "r²SCAN", "relaxed_by": "our DFT code", "cell": {"a": 3.886, "c": 5.493}, "sites": [["Ge", "1a", 0, 0, 0], ["Si", "1c", 0.5, 0.5, 0.5], ["Si", "2g", 0, 0.5, 0.2549]], "starting_structure": "an ordered model of a disordered alloy, made by putting other elements into a structure from the Materials Project or the Crystallography Open Database and relaxing it with the learned potential PET-OMat"}, "defect_in_r²SCAN": {"supercell_vectors_Å": [[-3.886, -7.771, -5.493], [3.886, -7.771, 5.493], [-7.771, 3.886, 5.493]], "the_16_nearest_atoms_from_the_guest_by_charge_Å": {"0": [["Si", 1.29, -0.02, -0.75], ["Si", -2.7, -0.04, -0.67], ["Si", -0.74, 1.59, 2.21], ["Si", -0.75, -1.63, 2.21], ["Si", 1.26, 1.94, -2.04], ["Si", 1.25, -1.99, -2.04], ["Ge", 3.15, -0.03, 0.77], ["Ge", -0.73, 3.65, 0.78], ["Si", -2.66, 1.92, -1.98], ["Ge", -0.74, -3.71, 0.78], ["Si", -2.65, -1.99, -2.0], ["Si", -0.73, 1.91, -3.33], ["Si", -0.71, -1.98, -3.35], ["Si", 1.21, 3.83, -0.64], ["Si", 1.2, -3.88, -0.63], ["Si", 1.21, 1.9, 3.53]], "-1": [["Si", 1.29, -0.02, -0.71], ["Si", -2.49, -0.04, -0.41], ["Si", -0.79, -1.46, 2.2], ["Si", -0.77, 1.45, 2.23], ["Si", 1.23, 1.94, -2.01], ["Si", 1.22, -1.98, -2.0], ["Ge", 3.16, -0.03, 0.79], ["Si", -2.69, 1.84, -1.88], ["Ge", -0.76, 3.62, 0.83], ["Si", -2.68, -1.9, -1.91], ["Ge", -0.77, -3.65, 0.83], ["Si", -0.77, 1.91, -3.27], ["Si", -0.75, -1.96, -3.3], ["Si", 1.18, 3.83, -0.6], ["Si", 1.17, -3.87, -0.59], ["Si", 1.18, 1.9, 3.56]]}}}, "notes": {"on all the methods": ["Charges from +1 to −3 were calculated, in a supercell of 48 atoms whose images lie 10.3 Å apart. There, at one mean-value k-point, away from Γ, VASP relaxed 51 defect structures with PBEsol, and then, with r²SCAN, the best at each charge that the defect held. A relaxation stops, often at its first step in the second functional, once it is predicted to gain under 4 meV more in the first or 8 meV in the second (16 after its first step), and that gain is counted. One that runs out of steps may have up to 50 meV left. The size correction (after Kumagai and Oba) uses a static permittivity of 12.4. Of the structures in PBEsol, 32 began from random distortions, at charges of +1, 0, −1 and −2. Where PBEsol left other forms near the best there, the lowest few were relaxed in r²SCAN too. Last, one in PBEsol began from the best structure of a nearby charge. That stage found no clearly lower state that is counted.", "Only the nearest neighbours are listed, so longer bonds may be left out.", "Every value leaves out spin–orbit coupling, which in r²SCAN narrows the host's gap by 0.04 eV (7%).", "The host was relaxed with its symmetry kept. On a coarser k-mesh that both codes took, VASP's gap with the supercell's PAW files differs from our DFT code's in HSE06 by +0.010 eV (+1.1%), and in DD-RSH-CAM by +0.031 eV (+3.5%).", "DD-RSH-CAM's share of exact exchange comes from the electronic permittivity in r²SCAN, and wasn't made self-consistent. Fitted to the screening in the random-phase approximation on r²SCAN's bands, its inverse range is 1.23 Å⁻¹.", "The search can still miss a lower structure. In 91 settled defects of a random sample, twelve further random starting structures at each charge that they held lowered the least energy at some Fermi level by over 0.1 eV in 11, in r²SCAN's first supercell. The median of those falls was 0.4 eV (17% of the gap), and the largest 1.9 eV. Counting unstable charges too, 27 of 424 states fell by over 0.1 eV. This record's values include no such further random structures.", "To scale any error here, 0.1 eV is 11% of this crystal's gap in HSE06. The tests and other runs of ours that the methods' notes cite mostly used earlier builds of the programs."], "on r²SCAN": ["Aligned by the mean electrostatic potential, HSE06's valence-band top lies 0.23 eV below r²SCAN's, and its conduction-band bottom 0.12 eV above r²SCAN's, whose gap is 0.57 eV with the supercell's settings. Unless it is said below, a deep level stays put while those edges move, so its depth changes by that edge's shift.", "With r²SCAN, VASP also relaxed the states that are stable or nearly so in a larger supercell, of 96 atoms whose images lie 13.5 Å apart, and corrected them likewise. That changed their energies by +0.27 eV at 0 and +0.23 eV at −1. In that cell they and the perfect crystal were last relaxed with four k-points in place of one, which by itself changed their energies by up to 0.03 eV. The results include those changes, while the structures and the relaxation that follows a capture are the first cell's. Any other charge takes the change of the nearest one that was repeated. Counting from the valence-band top, the first cell alone gave (0/−1) at 0.78 eV. A still larger cell might move the formation energy by up to as much again, either way.", "Where one more hole or electron leaves the structure and the other spins much as they were, the number of such carriers that are taken to move with their band edge grows by at most one, and beyond the stable charges it doesn't fall. ", "No positive state was found to be stable in the gap (though the crossing (+1/0) lies only 0.16 eV inside the valence band).", "At a charge of 0, with one unpaired electron and 57% of the atoms' spin on one Si, it has 1 Si at 1.49 Å, where Ge had 4 Si at 2.39 Å (of which 3 Si are now 2.78 to 2.85 Å away), and lies 1.1 Å off the site. At a charge of −1, it has 2 Si at 1.47 to 2.52 Å, where Ge had 4 Si at 2.39 Å (of which 2 Si are now 2.76 Å away), and lies 1.1 Å off the site.", "These energies put the crystal 8 meV per atom above its competing phases of other formulas, which is within the functional's error, so it is taken as level with them, which narrows the chemical potentials' range or fixes them.", "At a charge of −1 the defect can capture a hole from the valence-band top, which frees 0.74 eV. The atoms then move, by 2.5 amu^½ Å in mass-weighted distance, and give 0.27 eV to phonons, so the emission peaks at 0.46 eV. By the forces that set off that motion, the phonons' mean energy is 37 meV, and so the Huang–Rhys factor is 7.4. That makes the band 0.24 eV wide at half its height in the cold, and 0.30 eV at 300 K. The two states' parabolas cross 0.20 eV up, which is the classical barrier to capture without light. Any error in HSE06's gap passes into these energies. Stiff modes rule the phonons' mean energy, so the Huang–Rhys factor is a lower bound. In our tests of an earlier version of this method in GaN, emission peaks were 0.15 to 0.9 eV too low, or 4 to 26% of its gap.", "The charge +1 would be stable if its energy weren't taken to move with the valence-band top from r²SCAN to HSE06. In our runs HSE06 gave about two thirds of such defects a positive charge, so any level near that band may be wrong, and +1 may be stable.", "With the Fermi level at the valence-band top, the formation energy is 7.52 eV at a charge of −3. By these runs that charge is never stable, and in a larger cell the defect may not keep it.", "H₂ is taken as no richer than at 1000 K and 1 bar, and all else is at 0 K.", "At a charge of +1 and −2, where it isn't stable, the last carriers may be the band's own, which only so small a cell holds near the defect.", "The chemical potentials rest on energies at 0 K in r²SCAN, by our DFT code, of the elements, the host and any competing phases, each relaxed within its symmetry and searched for lower magnetic states in small cells. Those phases were picked from lists of known and predicted crystals by earlier calculations and learned potentials' estimates, so one may have been missed. Unmeasured cells that seem to be only the host with a little of the guest weren't counted."], "on HSE06": ["Our DFT code then relaxed the perfect cell and five of the defect's structures in HSE06, on the same lattice. The perfect cell's atoms hardly moved. The valence-band top and the gap of 0.91 eV are HSE06's by our DFT code for the crystal's own cell, whose atoms were relaxed likewise, but on a k-mesh and with its symmetry kept. That narrowed the gap by 0.01 eV.", "A carrier is widely spread in the hybrid. In so small a cell such a hole's exchange with itself and the size correction tend to make its level too deep, and it may really be shallow. The levels beside a charge of +1 aren't settled.", "A charge of +1 isn't counted, since its last carriers are probably the band's own, which only so small a cell holds near the defect.", "At each structure's end our DFT code searched for a lower electronic state, with the net spin free. The atoms were held in that search, so it can miss a state that is lower only once they have moved. For the states that count it found none more than 0.03 eV lower.", "With r²SCAN, VASP also relaxed the states that are stable or nearly so in a larger supercell, of 96 atoms whose images lie 13.5 Å apart, and corrected them likewise. That changed their energies by +0.27 eV at 0 and +0.23 eV at −1. In that cell they and the perfect crystal were last relaxed with four k-points in place of one, which by itself changed their energies by up to 0.03 eV. HSE06 wasn't run in that cell, and its energies at those charges are given the same changes. Any other charge takes the change of the nearest one that was repeated.", "As the Fermi level rises through the gap, the defect's charge seems to go from +1 to 0, then −1. (+1/0) isn't settled, and came out 0.01 eV above the valence-band top and 0.90 eV below the conduction-band bottom. (0/−1) lies 0.63 eV above the valence-band top and 0.28 eV below the conduction-band bottom.", "Counting from the valence-band top, the study from r²SCAN's energies, in HSE06's gap of 0.92 eV on r²SCAN's structure, has (0/−1) at 0.74 eV.", "At a charge of +1, it has 1 Si at 1.48 Å, where Ge had 4 Si at 2.39 Å (of which 3 Si are now 2.74 to 2.95 Å away), and lies 1.0 Å off the site. At a charge of 0, with one unpaired electron and 49% of the atoms' spin on one Si, it has 1 Si at 1.49 Å, where Ge had 4 Si at 2.39 Å (of which 3 Si are now 2.78 to 2.85 Å away), and lies 1.1 Å off the site. At a charge of −1, it has 2 Si at 1.49 to 2.54 Å, where Ge had 4 Si at 2.39 Å (of which 2 Si are now 2.72 Å away), and lies 1.1 Å off the site.", "The defect's own relaxation in HSE06 gained 0.01 eV at +1, 0.00 eV at 0, 0.02 eV at −1, 0.01 eV at −2 and 0.02 eV at −3. At a charge of +1 a carrier has a wide orbital, which in so small a cell gains up to 0.13 eV too much by exchange with itself, so it may be bound that much less.", "At a charge of −1 the defect can capture a hole from the valence-band top, which frees 0.63 eV. The atoms then move, by 2.6 amu^½ Å in mass-weighted distance, and give 0.26 eV to phonons, so the emission peaks at 0.37 eV. By the forces that set off that motion, the phonons' mean energy is 27 meV, and so the Huang–Rhys factor is 9.9. That makes the band 0.20 eV wide at half its height in the cold, and 0.29 eV at 300 K. The two states' parabolas cross 0.13 eV up, which is the classical barrier to capture without light. Any error in HSE06's gap passes into these energies. Stiff modes rule the phonons' mean energy, so the Huang–Rhys factor is a lower bound. This hybrid's light, as it's calculated here, wasn't checked against measurement."], "on DD-RSH-CAM": ["Our DFT code then relaxed the perfect cell and five of the defect's structures in DD-RSH-CAM, on the same lattice. The perfect cell's atoms hardly moved. The valence-band top and the gap of 0.86 eV are DD-RSH-CAM's by our DFT code for the crystal's own cell, whose atoms were relaxed likewise, but on a k-mesh and with its symmetry kept. That narrowed the gap by 0.03 eV. DD-RSH-CAM's share of exact exchange falls from 100% at short range to 8% at long range, which is the inverse of the crystal's electronic permittivity, and is half way between at 0.4 Å.", "A carrier is widely spread in the hybrid. In so small a cell such a hole's exchange with itself and the size correction tend to make its level too deep, and it may really be shallow. The levels beside a charge of +1 aren't settled.", "A charge of +1 isn't counted, since its last carriers are probably the band's own, which only so small a cell holds near the defect.", "At each structure's end our DFT code searched for a lower electronic state, with the net spin free. The atoms were held in that search, so it can miss a state that is lower only once they have moved. For the states that count it found none more than 0.03 eV lower.", "With r²SCAN, VASP also relaxed the states that are stable or nearly so in a larger supercell, of 96 atoms whose images lie 13.5 Å apart, and corrected them likewise. That changed their energies by +0.27 eV at 0 and +0.23 eV at −1. In that cell they and the perfect crystal were last relaxed with four k-points in place of one, which by itself changed their energies by up to 0.03 eV. DD-RSH-CAM wasn't run in that cell, and its energies at those charges are given the same changes. Any other charge takes the change of the nearest one that was repeated.", "As the Fermi level rises through the gap, the defect's charge seems to go from +1 to 0, then −1. (+1/0) isn't settled, and came out 0.02 eV above the valence-band top and 0.84 eV below the conduction-band bottom. (0/−1) lies 0.56 eV above the valence-band top and 0.31 eV below the conduction-band bottom.", "Counting from the valence-band top, the study from r²SCAN's energies, in HSE06's gap of 0.9 eV, has (0/−1) at 0.74 eV. That puts (0/−1) 0.19 eV below HSE06's conduction-band bottom.", "At a charge of +1, it has 1 Si at 1.47 Å, where Ge had 4 Si at 2.39 Å (of which 3 Si are now 2.70 to 2.92 Å away), and lies 1.0 Å off the site. At a charge of 0, with one unpaired electron and 46% of the atoms' spin on one Si, it has 1 Si at 1.48 Å, where Ge had 4 Si at 2.39 Å (of which 3 Si are now 2.73 to 2.80 Å away), and lies 1.0 Å off the site. At a charge of −1, it has 2 Si at 1.49 to 2.50 Å, where Ge had 4 Si at 2.39 Å (of which 2 Si are now 2.71 Å away), and lies 1.1 Å off the site.", "The defect's own relaxation in DD-RSH-CAM gained 0.01 eV at +1, 0.01 eV at 0, 0.02 eV at −1, 0.01 eV at −2 and 0.02 eV at −3. At a charge of +1 a carrier has a wide orbital, which in so small a cell gains up to 0.16 eV too much by exchange with itself, so it may be bound that much less.", "At a charge of −1 the defect can capture a hole from the valence-band top, which frees 0.56 eV. The atoms then move, by 2.4 amu^½ Å in mass-weighted distance, and give 0.24 eV to phonons, so the emission peaks at 0.32 eV. By the forces that set off that motion, the phonons' mean energy is 26 meV, and so the Huang–Rhys factor is 8.9. That makes the band 0.19 eV wide at half its height in the cold, and 0.27 eV at 300 K. The two states' parabolas cross 0.11 eV up, which is the classical barrier to capture without light. Any error in DD-RSH-CAM's gap passes into these energies. Stiff modes rule the phonons' mean energy, so the Huang–Rhys factor is a lower bound. This hybrid's light, as it's calculated here, wasn't checked against measurement."]}, "run_times": ["HSE06 single point, with a search for lower states, in our DFT code, 2 runs (48 atoms): 158 to 455 s each on 8 vCPUs (AMD EPYC, Intel Xeon).", "HSE06 relaxation, with a search for lower states, in our DFT code, 6 runs (48 atoms): 75 to 485 s each on 8 vCPUs (AMD EPYC, Intel Xeon).", "HSE06 band edges of the host in our DFT code, 2 runs (4 atoms): 6 to 40 s each on 16 vCPUs (AMD EPYC, Intel Xeon).", "HSE06 relaxation of the host's own cell in our DFT code (4 atoms): 11 s on 8 vCPUs (Intel Xeon).", "DD-RSH-CAM single point, with a search for lower states, in our DFT code, 2 runs (48 atoms): 260 to 307 s each on 8 vCPUs (AMD EPYC, Intel Xeon).", "DD-RSH-CAM relaxation, with a search for lower states, in our DFT code, 6 runs (48 atoms): 69 to 995 s each on 8 vCPUs (AMD EPYC, Intel Xeon).", "DD-RSH-CAM band edges of the host in our DFT code, 2 runs (4 atoms): 8 to 51 s each on 16 vCPUs (AMD EPYC, Intel Xeon).", "DD-RSH-CAM relaxation of the host's own cell in our DFT code (4 atoms): 11 s on 8 vCPUs (AMD EPYC).", "HSE06 single point of a reference in our DFT code, 2 runs (2 atoms): 5 to 21 s each on 8 vCPUs (AMD EPYC).", "r²SCAN single point, with a search for lower states, in our DFT code, 3 runs (48 atoms): 33 to 49 s each on 8 vCPUs (AMD EPYC).", "r²SCAN single point of a reference in our DFT code, 2 runs (2 atoms): 3 to 4 s each on 8 vCPUs (AMD EPYC).", "G₀W₀ of the host in our DFT code (4 atoms): 12 s on 16 vCPUs (Intel Xeon).", "G₀W₀ of a doped supercell in our DFT code (48 atoms): 55 s on 16 vCPUs (Intel Xeon)."]}